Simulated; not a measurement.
{"material": "amorphous Si₂₁In₁₁Te₆₈", "nominal_atomic_percent": {"In": 11.0, "Si": 21.0, "Te": 68.0}, "how_its_cells_were_made": "A learned potential (a NEP) cooled 6 melts of about 100 atoms (starting temperature 1200 K) at 0.7 K/ps, under 0.3 GPa, and another, PET-MAD, annealed them. VASP, in r²SCAN+rVV10 without spin, then relaxed each glass's atoms and volume at 0 K. The melts were cooled under a load, which was chosen to bring six trial glasses near their measured densities. So fast a quench leaves more disorder than a real glass has, and the composition may really crystallise or unmix.", "cell": "Number 2 of 6. One cell's values scatter about the glass's.", "atoms_in_the_cell": {"In": 12, "Si": 21, "Te": 69}, "structure": {"method": "A learned potential's quench, last relaxed in r²SCAN+rVV10 by our DFT code.", "cubic_cell_side_angstrom": 15.515, "positions_angstrom": {"In": [[6.93, 14.33, 10.93], [8.29, 8.84, 0.65], [13.8, 2.28, 6.67], [10.03, 1.06, 9.74], [3.2, 11.95, 13.34], [5.46, 2.75, 10.6], [12.8, 0.7, 14.59], [1.44, 10.12, 9.87], [3.98, 3.74, 7.3], [0.2, 6.44, 11.84], [4.85, 1.53, 3.78], [8.94, 6.84, 11.42]], "Si": [[10.54, 1.89, 1.49], [8.73, 10.17, 4.23], [13.29, 1.32, 10.98], [6.96, 12.25, 14.23], [8.43, 8.27, 7.96], [12.35, 1.31, 2.9], [1.6, 6.64, 2.68], [2.66, 13.79, 4.38], [2.04, 3.39, 12.78], [8.99, 11.5, 7.26], [3.95, 14.3, 0.87], [9.73, 5.48, 1.15], [14.47, 14.27, 4.82], [8.41, 2.61, 2.22], [8.18, 5.09, 14.96], [0.01, 5.66, 5.34], [12.39, 8.62, 12.89], [5.72, 6.4, 8.85], [15.0, 12.0, 4.98], [12.78, 9.8, 4.06], [2.16, 6.62, 15.19]], "Te": [[8.62, 12.79, 12.43], [6.94, 2.99, 0.18], [10.03, 9.25, 12.46], [3.43, 1.58, 9.06], [6.78, 4.14, 8.53], [7.52, 0.7, 3.54], [3.24, 6.12, 8.74], [1.72, 7.51, 5.04], [4.15, 14.12, 11.6], [6.66, 7.07, 14.73], [15.19, 7.89, 9.4], [11.85, 12.49, 14.8], [1.88, 13.24, 15.41], [14.62, 10.94, 2.72], [5.91, 14.52, 14.77], [12.82, 9.14, 10.39], [6.38, 7.54, 6.7], [4.46, 4.15, 4.63], [0.76, 14.97, 3.16], [0.67, 8.22, 0.9], [10.84, 7.69, 0.8], [10.93, 13.09, 7.53], [6.28, 7.64, 10.96], [0.91, 4.44, 14.79], [13.22, 10.09, 14.79], [7.42, 12.04, 5.35], [3.95, 15.32, 5.85], [3.44, 1.19, 1.33], [9.52, 4.6, 12.89], [14.63, 15.2, 7.14], [4.45, 4.08, 12.88], [9.99, 6.53, 8.83], [6.65, 14.14, 8.14], [1.86, 11.85, 5.83], [7.94, 10.39, 9.29], [0.84, 4.0, 10.65], [10.14, 0.2, 15.18], [1.35, 0.97, 13.18], [4.09, 10.41, 9.14], [4.46, 12.81, 2.83], [13.14, 2.85, 12.89], [13.33, 6.5, 6.28], [13.48, 6.5, 13.54], [12.31, 3.22, 4.56], [10.07, 9.32, 6.29], [14.3, 1.5, 1.31], [12.17, 14.48, 3.79], [0.19, 0.38, 10.75], [7.21, 8.52, 3.23], [8.56, 11.64, 0.54], [12.29, 7.31, 3.84], [10.81, 11.09, 3.09], [3.73, 13.15, 8.96], [12.29, 2.89, 9.16], [0.61, 3.89, 7.03], [1.06, 10.05, 12.74], [15.37, 12.32, 9.25], [14.18, 13.8, 13.94], [9.21, 15.28, 7.31], [2.74, 7.58, 12.84], [13.97, 11.83, 11.57], [11.73, 4.01, 0.73], [3.84, 6.17, 1.52], [15.43, 4.76, 3.0], [13.55, 10.5, 6.41], [11.77, 14.83, 11.05], [5.38, 10.35, 13.8], [8.64, 4.88, 3.36], [7.83, 1.42, 11.58]]}}, "density": {"method": "The volume that VASP's r²SCAN+rVV10 gave after the learned potential's quench.", "known_error": "It was about 4% under the measured density in 32 chalcogenide glasses and films.", "g_per_cm3": 4.79}, "thermal_conductivity": {"method": "Calculated by the harmonic theory of Allen and Feldman, in r²SCAN+rVV10 without spin, by our plane-wave PAW DFT code. That relaxed the cell's atoms again at its volume, to 0.003 eV/Å, and found its force constants by perturbation theory, at 300 eV and Γ. They were interpolated to 4×4×4 wavevectors. The long-ranged forces of the Born charges are left out in this cell, where the filled and empty levels at that k-point, which may be a defect's, lie within 0.5 eV, and the levels there are smeared by 0.05 eV. A mode's diffusivity sums its couplings to the others by the heat flux, and we gave that sum's delta function a Gaussian's standard deviation of 0.31 meV, which is four spacings of the lower half of the modes. The modes have Bose–Einstein statistics, and the structure is frozen at every temperature. Anharmonicity, the long free paths of sound waves, any electrons' heat and a film's interfaces are left out.", "known_error": "It usually reads low, and it failed its check on changes. For about 35 chalcogenide glasses and films at room temperature, it gave a median of about 0.75 of the measured value, and 0.6 to 1.15 for eight in ten. Most bulk selenides read about 0.7, as did Ge₂Sb₂Te₅, the best-measured film, while one laboratory's films and two Te-rich glasses mostly read high. It followed the changes among bulk Ge–Ga–Se glasses, but among like tellurides it did worse than assuming none. Other temperatures are unchecked, and many such glasses soften or crystallise below 600 K.", "at_300_k_w_per_m_k": 0.106, "along_x_y_and_z_at_300_k_w_per_m_k": [0.102, 0.111, 0.104], "by_temperature_w_per_m_k": {"100 K": 0.0999, "150 K": 0.103, "200 K": 0.105, "250 K": 0.106, "300 K": 0.106, "400 K": 0.106, "500 K": 0.107, "600 K": 0.107}}, "run_times": ["r²SCAN+rVV10 relaxation, perturbation theory and Allen–Feldman sums in our DFT code (102 atoms): 2,726 s on 16 vCPUs (AMD EPYC)."]}